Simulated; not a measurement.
{"formula": "Ti2AlC", "space_group": "P6_3/mmc", "property": "barrier to an atom's migration", "of": {"atom": "Al", "mechanism": "interstitial", "path": "the easiest"}, "method": {"name": "a search for hops in the learned potential PET-MAD, which gave no path to be calculated in r²SCAN", "program": "UPET 0.3.1 and ASE 3.30", "known_error": "For self-interstitials in our tests, plain r²SCAN was within 0.06 eV of the measured barrier in four pure metals, and 0.8 eV above it in platinum."}, "notes": ["Within one search, any second potential only recalculates the energies, with no atom moved, and its figures aren't given here."], "values": {"barrier_eV": null}, "structure": {"cell": {"a": 3.055, "c": 13.717}, "sites": [["Ti", "4f", "1/3", "2/3", 0.5834], ["Al", "2c", "1/3", "2/3", 0.25], ["C", "2a", 0, 0, 0]], "relaxed_in": "r²SCAN", "starting_structure": "a calculated one from the Materials Project"}, "ground_state": {"method": "r²SCAN", "program": "dft", "energy_above_hull_meV_per_atom": 0, "magnetic_order": "none"}, "notes_on_the_results": {"notes": ["No barrier is given, since in the learned potential PET-MAD the atoms round the interstitial rearrange too far for it to be followed from site to site. That rests on structures that the potential relaxed and DFT didn't."]}, "run_times": {"this_property": ["The learned potential PET-MAD, relaxations and nudged elastic bands for an interstitial's hops, unfinished (73 atoms): 77 s on 16 vCPUs (AMD EPYC)."]}}